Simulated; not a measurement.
{"formula": "Ac2TiN3H", "space_group": "Immm", "property": "refractive index and optical absorption", "method": {"name": "r²SCAN by independent particles, moved to HSE06's gap, without excitons, local fields, phonons or spin–orbit coupling", "program": "dft", "known_error": "In our tests on 54 crystals with direct gaps over 1.2 eV, it missed the refractive index measured below the gap by 3% on average, while Abbe numbers were about a quarter too high, and absorption near the edge was often only half the measured."}, "notes": ["Coordinates of k are in the reciprocal axes of the conventional cell."], "caution": "Some of these results are doubtful; see the notes after them.", "structure": {"cell": {"a": 3.836, "b": 4.064, "c": 13.413}, "sites": [["Ac", "4i", 0, 0, 0.3532], ["Ti", "2a", 0, 0, 0], ["N", "2d", 0.5, 0, 0.5], ["N", "4i", 0, 0, 0.1547], ["H", "2b", 0, 0.5, 0.5]], "relaxed_in": "r²SCAN", "starting_structure": "a calculated one from the Alexandria database"}, "values": {"refractive_index_at_long_wavelengths": 3.09, "electronic_permittivity": 9.56, "refractive_index_at_589_nm": 3.61, "refractive_index_at_589_nm_by_polarisation": {"along a": 3.14, "along b": 3.6, "along c": 4.07}, "birefringence_at_long_wavelengths": 0.515, "birefringence_at_589_nm": 0.932, "abbe_number": null, "onset_of_direct_absorption_at_1_per_μm_eV": 0.87, "onset_above_band_gap_eV": 0.01, "onset_of_direct_absorption_at_10_per_μm_eV": 1.94, "direct_absorption_at_589_nm_per_μm": 13, "efficiency_of_an_ideal_solar_cell_0.5_μm_thick_by_direct_absorption_percent": 22.6}, "ground_state": {"method": "r²SCAN", "program": "dft", "energy_above_hull_meV_per_atom": 4, "magnetic_order": "none"}, "notes_on_the_results": {"notes": ["Every transition is moved up by 0.61 eV, which makes the least direct gap 0.86 eV, as in HSE06. That is also its band gap.", "The transition across r²SCAN's least direct gap, at the zone-boundary point k = (0.5, 0, 0.5), is weak: its Kane energy 2|p|²/m is 0.19 eV, as a mean over polarisations (0.00 along a, 0.57 along b and 0.00 along c). The first transition at that point whose mean Kane energy is 1 eV or more lies 0.98 eV higher.", "Some polarisation reaches 1 per μm at 0.86 eV, and at 1.59 eV all of them do, a spread of 0.73 eV. By axis, it is first reached at 1.54 eV along a, 0.86 eV along b and 1.57 eV along c. In between, the strongest absorption falls back to 1.0 per μm, at 1.54 eV.", "Up to 8 eV, the mean ε₂, smoothed by 0.1 eV, has peaks of 1.0 at 1.0 eV, 9.3 at 2.7 eV, 7.9 at 3.7 eV and 8.1 at 7.6 eV.", "Light of 589 nm lies above the direct gap, so the index there is the real part of a complex one, which we haven't tested and which can change fast with the wavelength. The mean index rises by 0.0306 from 656 to 486 nm, for an Abbe number of 85.5, which doesn't count, since the crystal absorbs at or near those wavelengths.", "Sunlight (AM1.5G) offers 52.1 mA/cm² above the band gap of 0.86 eV, of which a film 500 nm thick on a mirror, with no reflection at its front, absorbs 43.1. With only the radiative loss of a perfect absorber with that gap, a film's efficiency would be 22.6%. That is as uncertain as the absorption near the edge.", "The shift exceeds the gap that it corrects, so the strength of the absorption near the edge is uncertain.", "The onsets share the error of HSE06's gap. In our tests on 27 semiconductors to which it gave under 1 eV, HSE06 missed the measured gap by 0.2 eV on average.", "The remaining notes are on the crystal's structure and ground state.", "In r²SCAN, a gap as narrow as this crystal's is often half the real one, or less."]}, "run_times": {"this_property": ["HSE06 single point with band energies, 2 runs (7 atoms, 147 k-points): 19 s (bands at 5 k-points) and 25 s (bands at 6 k-points) on 16 vCPUs.", "HSE06 single point (7 atoms, 147 k-points): 14 s on 16 vCPUs (AMD EPYC).", "r²SCAN single point with independent-particle optics, 2 runs (7 atoms, 336 k-points): 8 s (1 k-point for the optics, 38 empty bands) and 15 min (52 empty bands, k·p interpolation between the k-points) on 4 vCPUs.", "Together these used 77 vCPU-minutes."]}}